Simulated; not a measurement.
{"formula": "K2CaMgBi2", "space_group": "P-4m2", "property": "effective masses", "method": {"name": "r²SCAN+rVV10 without spin–orbit coupling or phonons, as the bare bands' conductivity masses, averaged over each edge's carriers at 300 K", "program": "The DFT code and BoltzTraP2 26.3.1"}, "notes": ["A carrier's mass is the harmonic mean over directions.", "The distance to the next band is the least at one k-point, among the states within 0.1 eV of the edge.", "Spin–orbit coupling on its heavy atoms can change the masses markedly.", "Spin–orbit coupling splits a degenerate valence top, and can make the holes' density-of-states mass lighter.", "Values are capped at 50 mₑ. A heavier mass is only rough, and the interpolation's noise can make it far too light.", "The remaining notes are on the crystal's structure and ground state.", "The ground state's two gaps alone don't show whether spin–orbit coupling has inverted the bands.", "Without spin–orbit coupling, the gap in r²SCAN+rVV10 of a compound of Pb, Bi or Po can be far wider than the real one, as it is in PbTe and Bi₂Te₃.", "With spin–orbit coupling a gap in r²SCAN+rVV10 is usually too narrow, unless the bands are inverted, so it needn't be nearer the real one than the gap without."], "caution": "Some of these results are doubtful; see the notes after them.", "values": {"electron_mass_mₑ": 0.14, "electron_masses_by_direction_mₑ": {"in the ab plane": 0.13, "along c": 0.17}, "electron_density_of_states_mass_mₑ": 0.13, "effective_density_of_conduction_states_at_300_K_per_cm3": 1.2e+18, "conduction_bottom_at": "Γ", "distance_to_the_next_conduction_band_eV": 0.9, "hole_mass_mₑ": 1.5, "hole_masses_by_direction_mₑ": {"in the ab plane": 1.0, "along c": "over 50"}, "hole_density_of_states_mass_mₑ": 9.5, "effective_density_of_valence_states_at_300_K_per_cm3": 7.3e+20, "valence_top_at": "Γ", "distance_to_the_next_valence_band_eV": 0.0}, "structure": {"cell": {"a": 5.086, "c": 8.408}, "sites": [["K", "2g", 0, 0.5, 0.3567], ["Ca", "1a", 0, 0, 0], ["Mg", "1b", 0.5, 0.5, 0], ["Bi", "2g", 0, 0.5, 0.788]], "relaxed_in": "r²SCAN+rVV10", "starting_structure": "a calculated one from the Open Quantum Materials Database"}, "ground_state": {"method": "r²SCAN+rVV10", "program": "dft", "energy_above_hull_meV_per_atom": 4, "magnetic_order": "none"}, "notes_on_the_results": {"notes": ["Holes, whose edge lies at Γ: 1.02 mₑ in the ab plane and 51 along c, with a harmonic mean of 1.51. Their density-of-states mass, with all bands and valleys, is 9.48 mₑ. Two bands meet at the edge, to within 5 meV."], "on_the_method": {"known_error": "Spin–orbit coupling takes much of this crystal's gap, so these masses can be far off, which our tests don't cover."}}, "run_times": {"this_property": ["r²SCAN+rVV10 single point with band energies, 2 runs (6 atoms, 75 k-points): 8 s (bands at 1 k-point) and 23 s (bands at 39 k-points) on 4 vCPUs.", "r²SCAN+rVV10 single point with band energies, 5 runs (6 atoms, 75 k-points): from 8 s (bands at 247 k-points) to 11 s (bands at 320 k-points) on 16 vCPUs (AMD EPYC), summing to 49 s.", "BoltzTraP2, band interpolation and Boltzmann transport (6 atoms, 5 bands, 674 irreducible k-points): 16 s on 4 vCPUs (Intel Xeon).", "Together these used 16 vCPU-minutes."]}}